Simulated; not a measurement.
{"formula": "ZnGa3Al4", "space_group": "Imm2", "property": "orbital make-up of the electronic states", "method": {"name": "r²SCAN, with Löwdin's projections of the states", "program": "our DFT code", "known_error": "In our tests on 61 crystals, our DFT code and VASP agreed within 0.05 eV on a centre and 1 point on a share nine times in ten, but another choice of orbitals often changes a share by 10 to 60% of itself, and typically moves a centre by 0.1 eV, or by 0.3 for an early metal's d and 0.7 for a metal's p."}, "notes": ["Our DFT code projects the states on free atoms' orbitals, made orthogonal by Löwdin's method, and our own script averages over energy, so counts and shares are approximate.", "A shell's centre is the mean energy of the middle 80% of its filled states, over all its element's atoms, and its marks are the means around their 10% and 90% points. Its count includes its share of the bonds, so a formally empty shell has one too.", "In our tests against measurement (in arXiv:1505.05245 and arXiv:2007.11150), r²SCAN put the d states of Zn and Cd 1.6 to 3.2 eV too high.", "Energies are from the Fermi level, and states are counted down to −17 eV. A shell may have gaps between its marks, so its centre is a mean and needn't be a level. Weight in a distant band can pull a mark far out, and the centre too.", "Densities of states are of both spins, and are converged to about 5%, except beside narrow peaks and in dips. Those at the Fermi level are averaged over about 0.1 eV, so beside a steep edge they take in its tail.", "The rest of the states lies in shells that aren't named, such as most elements' outer s, or in no orbital, as between the atoms. Most metals' empty p shells aren't projected on, so their neighbours' counts and shares take in part of that weight."], "values": {"filled_shells": {"Zn 3d": {"electrons_per_atom": 9.9, "centre_eV": -7.91, "lower_mark_eV": -8.2, "upper_mark_eV": -7.5}, "Ga 4s": {"electrons_per_atom": 1.2, "centre_eV": -5.84, "lower_mark_eV": -10.0, "upper_mark_eV": -1.4}, "Ga 4p": {"electrons_per_atom": 2.2, "centre_eV": -3.75, "lower_mark_eV": -8.6, "upper_mark_eV": -0.7}, "Al 3p": {"electrons_per_atom": 2.0, "centre_eV": -4.41, "lower_mark_eV": -9.1, "upper_mark_eV": -0.8}}, "states_at_the_fermi_level_per_eV_per_atom": 0.33, "mean_states_per_eV_per_atom_in_ranges_from_the_fermi_level": {"−1.5 to 0 eV": 0.37, "−0.3 to 0 eV": 0.33, "0 to 0.3 eV": 0.33, "0 to 1.5 eV": 0.36}, "shares_at_the_fermi_level_percent": {"Al 3p": 35, "Ga 4p": 34, "Ga 4s": 10, "the rest": 21}, "states_at_the_fermi_level_per_eV_per_atom_of_its_element": {"Zn 3d": 0.012, "Ga 4s": 0.083, "Ga 4p": 0.3, "Al 3p": 0.23}}, "structure": {"cell": {"a": 5.535, "b": 8.554, "c": 5.771}, "sites": [["Zn", "2a", 0, 0, 0], ["Ga", "2b", 0, 0.5, 0.4942], ["Ga", "4d", 0, 0.2044, 0.6692], ["Al", "4c", 0.2515, 0, 0.3937], ["Al", "4d", 0, 0.2811, 0.1681]], "relaxed_in": "r²SCAN", "starting_structure": "a calculated one from the Alexandria database"}, "ground_state": {"method": "r²SCAN", "program": "our DFT code", "energy_above_hull_meV_per_atom": 103, "magnetic_order": "none"}, "notes_on_the_results": {"notes": ["Within 1.5 eV of the Fermi level the density of states, per eV and atom and averaged over about 0.1 eV, is highest (0.44) at −0.85 eV. Within 1.5 eV of the Fermi level it is lowest (0.32) at −0.35 eV."]}, "run_times": {"this_property": ["Our DFT code, r²SCAN single point with density of states (8 atoms, 8×8×8 k-mesh, 15×15×15 k-mesh for the density of states): 37 s on 16 vCPUs (Intel Xeon)."]}}